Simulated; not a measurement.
{"step": "CoH(PF3)* → CoH* + PF3*", "face": "CoSi₂(110)", "about": "Part of a network of reactions for the thermal atomic layer deposition of CoSi2 on itself. The slab was cut from the crystal at rev-vdW-DF2's lattice (a = 5.349 Å), and is 7.6 Å thick, with its lowest 60% of atoms held and Co and Si outermost. In rev-vdW-DF2 its surface energy is 16% above that of the lowest face that was tried, (111), at chemical potentials midway between those of the film's equilibria with its two neighbouring solids. In rev-vdW-DF2's tests of this slab with Cl, CO and an adatom, a finer k-mesh than the energies' moved an energy of adsorption by up to 0.03 eV (1.8%), a wider cell (where the site was the same) by 0.02 eV (1.3%), and more held layers by 0.03 eV (1.8%), where the percentages are of those energies' mean size.", "method": "Plane-wave PAW DFT in our DFT code. rev-vdW-DF2 made the structures and vibrations, from starts that learned potentials proposed, and r²SCAN+rVV10, optB88-vdW and RPBE are single points on those structures. optB88-vdW is close kin to rev-vdW-DF2, so their agreement shows little, and RPBE has no dispersion, so it binds large fragments too weakly. A star marks what is adsorbed. Each fragment is alone in its cell on a clean face, where a film that grows is crowded and rough. Energies are electronic, with no zero-point energy unless they say so. The slab is Co30Si60, with its lowest 54 atoms held, in a cell of 1.21 nm² by 25 Å, with a dipole correction. Its k-mesh is 2×2 shifted for structures and 3×3 shifted for energies, which are extrapolated from a Gaussian smearing of 0.2 eV. Each energy had a search for lower electronic states. rev-vdW-DF2's also tested for a magnet, and the other methods have spin only where it found one. Wavenumbers are with the slab held still, so by the reduced mass the stretch of a bond to one of its atoms is too low, by up to about half where that atom is much the lighter. Reactants and products are each at their lowest found, and apart, from runs that aren't among those timed here. Atoms count as bonded within 1.22 times the sum of their covalent radii plus 0.1 Å, and hollows of different stacking aren't told apart.", "search": "The learned potential PET-MAD began 18 scans and 40 guesses with the bonds half made, and refined the lowest, which it also tried at 24 other places. Another learned potential climbed from 32 copies of the lowest tops. DFT tried 1 of the lowest paths, and a lower one may exist. Moves between sites and conformers are taken to be faster than the step. One calculator jumped between all these structures, which is the likely cause of any warning on its trajectory's energy.", "known_errors": ["Against 15 barriers of small molecules on Ru, Rh, Ir and NiAl, derived from measurements (three are those of functionals that match molecular beams, one of them RPBE), the mean absolute error was 0.41 eV (46% of the mean size) in rev-vdW-DF2, 0.50 (55%) in r²SCAN+rVV10, 0.35 (39%) in optB88-vdW and 0.16 (18%) in RPBE. On average rev-vdW-DF2 put the 7 from the gas 0.56 eV (77%) too low, the 5 splittings on the surface 0.29 eV (31%) too low and the 3 recombinations 0.28 eV (22%) too high. In rev-vdW-DF2, 29 differences between them of over 0.2 eV (0.87 on average) were 58% off, and 86% had the right sign. So rev-vdW-DF2 missed our pass mark (0.2 eV and 25%, with differences under 50% off and 85% right in sign). RPBE met it. Trends between faces are barely tested. No measured case had a halogen, a precursor or a large ligand, or was on Mo or a silicide.", "In all 26 whole reactions that were checked against tabulated enthalpies (of metal halides, carbonyls and RuO₄), all four methods put the way from the gaseous precursor to the film too far uphill, by a mean 1.6 to 1.9 eV a molecule (47% to 57% of the mean size). Their spread doesn't show this error, and how it's shared among the steps is unknown.", "A random 162 steps were searched again on PET-MAD alone, about three times as hard and from another seed. In rev-vdW-DF2 its top was over 0.1 eV lower (about 14% of a typical barrier) in 24, and that much higher in 11. Only 10 of the lower ones were converged saddles that lead to the products, and those were at most 0.5 eV lower.", "As a test of the program alone, VASP made r²SCAN+rVV10 single points on the same structures for 1099 steps of smaller fragments without spin. Its barriers differed from our DFT code's by a mean 0.004 eV (0.6% of their mean size), and by at most 0.03."], "outcome": "The top is a saddle that was converged on DFT's forces, with a negative curvature along its mode. DFT relaxations from its two sides gave the structures before and after it. Those could stop at 0.05 eV/Å, so either may be a shelf and no true minimum.", "top_above_the_reactants_eV": {"rev-vdW-DF2": 0.4, "r²SCAN+rVV10": 0.46, "optB88-vdW": 0.46, "RPBE": 0.46, "range": "0.06 eV, 13% of their mean size (0.06 eV without RPBE)"}, "reaction_energy_eV": {"rev-vdW-DF2": -0.75, "r²SCAN+rVV10": -0.71, "optB88-vdW": -0.79, "RPBE": -0.79, "range": "0.08 eV, 11% of their mean size (0.08 eV without RPBE)", "signs": "agree"}, "rates": {"about": "By transition-state theory, at kT/h over the highest in free energy of the top and the two sides, with no tunnelling, diffusion or count of equivalent paths. Where two fragments meet, a constant is per site, and is to be multiplied by both coverages. The adsorbate's atoms vibrate harmonically on a rigid slab, with imaginary modes and those under 50 cm⁻¹ raised to that, which understates the entropy of what is loosely bound.", "°C": [200, 300, 400], "forward": {"rev-vdW-DF2_zero_point_change_to_the_top_eV": -0.04, "rev-vdW-DF2_prefactor_over_the_top_at_300_°C_per_s": "3.9e+12", "log10_rate_constant_per_s": {"rev-vdW-DF2": [8.7, 9.4, 9.9], "r²SCAN+rVV10": [8.1, 8.9, 9.5], "optB88-vdW": [8.1, 8.9, 9.5], "RPBE": [8.0, 8.9, 9.5], "range": [0.7, 0.5, 0.4], "range_without_RPBE": [0.6, 0.5, 0.4]}}, "backward": {"rev-vdW-DF2_zero_point_change_to_the_top_eV": -0.04, "rev-vdW-DF2_prefactor_over_the_top_at_300_°C_per_s": "4.4e+12", "log10_rate_constant_per_s": {"rev-vdW-DF2": [0.8, 2.9, 4.3], "r²SCAN+rVV10": [0.6, 2.7, 4.2], "optB88-vdW": [-0.3, 2.0, 3.6], "RPBE": [-0.3, 2.0, 3.6], "range": [1.1, 0.9, 0.7], "range_without_RPBE": [1.1, 0.9, 0.7]}}}, "in_rev-vdW-DF2": {"apart": {"CoH(PF3)*": "Co to 3 Co and 6 Si; H to 1 Co and 1 Si", "CoH*": "Co to 4 Co and 6 Si", "PF3*": "P to 1 Co"}, "along_the_path": {"before": {"eV_against_the_top_on_the_structures_mesh": -0.42, "parting_Co1–P3_Å": 2.06, "bonded": "Co to 3 Co and 6 Si; H to 1 Co and 1 Si"}, "top": {"eV_against_the_top_on_the_structures_mesh": 0.0, "parting_Co1–P3_Å": 2.25, "bonded": "Co to 4 Co and 6 Si; P to 1 Co; H to 1 Co"}, "after": {"eV_against_the_top_on_the_structures_mesh": -0.91, "parting_Co1–P3_Å": 3.83, "bonded": "Co to 4 Co and 6 Si; P to 1 Co"}}, "at_the_top": {"bonds_to_the_slab_Å": {"Co1–Si(s)": [2.43, 2.47, 2.47, 2.49, 2.53, 2.56], "Co1–Co(s)": [2.52, 2.6, 2.73, 2.75], "P3–Co(s)": [2.33], "H6–Co(s)": [1.76]}, "own_bonds_Å": {"Co1–P3": 2.25, "F2–P3": 1.59, "P3–F4": 1.61, "P3–F5": 1.59, "Co1–H6": 1.62}, "bader_charge_e": -0.44, "bader_charges_e": {"Co1": -0.04, "F2": -0.8, "P3": 2.21, "F4": -0.79, "F5": -0.8, "H6": -0.24}, "work_function_eV": {"clean": 5.09, "with_it": 5.33}, "d_band_centre_of_the_bonded_atoms_when_clean_eV": -1.32, "largest_move_of_a_slab_atom_Å": 0.17, "wavenumbers_cm-1": "91i 36 58 86 106 139 193 210 235 323 333 365 474 727 766 795 865 1379", "structure_Å": "Co1 0.00 0.00 0.20; F2 0.17 1.32 2.90; P3 1.19 0.43 2.06; F4 2.46 0.96 2.89; F5 1.09 -0.93 2.88; H6 -1.09 -0.76 1.13; Co(s) 0.59 -1.77 -1.83; Co(s) -0.62 1.72 -1.84; Si(s) 1.29 0.43 -1.94; Si(s) -1.32 -0.48 -1.95; Co(s) -2.45 -0.86 0.02; Co(s) 2.38 0.82 0.09; Si(s) -0.69 -2.36 -0.03; Si(s) -1.98 1.39 -0.01; Si(s) 2.01 -1.44 -0.09; Si(s) 0.67 2.36 -0.09"}}, "run_times": ["a search for a fragment's poses with the learned potential PET-MAD (96 atoms): 1,131 s on 16 vCPUs (AMD EPYC).", "a search for a step's saddles with the learned potential PET-MAD (96 atoms): 1,274 s on 16 vCPUs (Intel Xeon).", "rev-vdW-DF2 search for a saddle and its ends in our DFT code, with the learned potential PET-MAD choosing the steps (96 atoms): 734 s on 16 vCPUs (Intel Xeon).", "rev-vdW-DF2 relaxation of a slab in our DFT code (90 atoms): 25 s on 16 vCPUs (AMD EPYC).", "rev-vdW-DF2 single point on a slab in our DFT code, with a search for lower electronic states, 3 runs (90 to 96 atoms): 59 to 739 s each on 16 vCPUs (AMD EPYC, Intel Xeon).", "r²SCAN+rVV10 single point on a slab in our DFT code, with a search for lower electronic states, 2 runs (90 to 96 atoms): 132 to 318 s each on 16 vCPUs (AMD EPYC, Intel Xeon).", "optB88-vdW single point on a slab in our DFT code, with a search for lower electronic states, 2 runs (90 to 96 atoms): 38 to 154 s each on 16 vCPUs (AMD EPYC, Intel Xeon).", "RPBE single point on a slab in our DFT code, with a search for lower electronic states, 2 runs (90 to 96 atoms): 38 to 72 s each on 16 vCPUs (AMD EPYC, Intel Xeon).", "searches for saddles and their ends with a learned potential, and not DFT (96 atoms): 29 s on one shared H100.", "rev-vdW-DF2 force constants of an adsorbate by finite differences in our DFT code (96 atoms): 814 s on 16 vCPUs (Intel Xeon)."]}